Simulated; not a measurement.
{"formula": "LaRh2", "space_group": "Fd-3m", "property": "relaxed structure and ground state", "method": {"name": "r²SCAN+D3", "program": "dft", "in_general": "The crystal is relaxed with density functional theory in a plane-wave PAW code, using r²SCAN+D3, with spin. That is r²SCAN, a meta-GGA functional, with the D3(BJ) correction for dispersion forces. DFT starts from a learned potential's guess (PET-MAD or PET-OMat) where that lies near the starting structure, and from the starting structure too where the guess goes far. A few collinear magnetic orders are tried wherever a moment survives, and the relaxation keeps the starting symmetry unless such an order lowers it. All this is at 0 K, for perfectly ordered crystals, without zero-point energy, spin–orbit coupling or a Hubbard U. D3 adds an attraction between pairs of atoms, whose strength goes by their elements and their numbers of neighbours. It is used with Becke–Johnson damping and without its three-body term. D4 has one, but its pair terms differ too, since they depend on charges and have other fitted numbers. In the binding between layers, chains or molecules, that difference outweighed the triples in about half of 38 crystals that we compared. For some elements the pairs' strength can change abruptly with the number of neighbours, which put steps of up to 75 meV per atom in the energies of their measured crystals as we scaled the cells. Such steps turned up with Cr, Mn, Fe, Co, Ni, Ge, Mo, Tc, Ru, Pd, In, Sn, W, Re, Tl and Pb, though seldom with some of them."}, "structure": {"origin_choice": 2, "cell": {"a": 7.609}, "sites": [["La", "8a", 0.125, 0.125, 0.125], ["Rh", "16d", 0.5, 0.5, 0.5]], "relaxed_in": "r²SCAN+D3", "starting_structure": "a measured one from the Crystallography Open Database", "before_relaxation": {"space_group": "Fd-3m", "origin_choice": 2, "cell": {"a": 7.628}, "sites": [["La", "8a", 0.125, 0.125, 0.125], ["Rh", "16d", 0.5, 0.5, 0.5]]}}, "values": {"volume_Å3_per_atom": 18.36, "density_g_per_cm3": 10.39, "formation_energy_eV_per_atom": -0.737, "band_gap_eV": 0.0, "magnetic_order": "none"}, "measured": ["Measured at an unlisted temperature: a = 7.628 Å (Transactions of the Metallurgical Society of AIME 245, 1561, 1969; COD 1539384). The relaxed volume is 0.8% smaller."], "notes_on_the_results": {"notes": ["Relaxed LaRh₂: space group Fd-3m, 6 atoms in the primitive cell, 18.36 Å³ per atom, 10.39 g/cm³", "Neighbours: La has 12 Rh at 3.15 Å and 4 La at 3.29 Å. Rh has 6 Rh at 2.69 Å and 6 La at 3.15 Å [icosahedron].", "Formation energy: −0.737 eV per atom, from double hcp La (space group P6_3/mmc) and fcc Rh (space group Fm-3m).", "Magnetism: no moments. No lower state came from starting with parallel spins.", "Band gap (r²SCAN+D3): none, so it is a metal. The density of states at the Fermi level, averaged over about 0.1 eV, is 0.40 per eV per atom."]}, "run_times": {"this_calculation": ["The learned potential PET-MAD, first guess at the structure, which DFT may not use (6 atoms): 12 s on 4 vCPUs (AMD EPYC).", "r²SCAN+D3 single point, 5 runs (6 atoms): from 4 s (7×7×7 k-mesh, light settings) to 9 s (5×5×5 k-mesh, spin-polarised) on 4 vCPUs (AMD EPYC), summing to 30 s.", "r²SCAN+D3 relaxation (6 atoms, 7×7×7 k-mesh, 5 steps): 9 s on 4 vCPUs (AMD EPYC).", "r²SCAN+D3 single point with band energies (6 atoms, 432 k-points, bands at 72 k-points): 7 s on 4 vCPUs (AMD EPYC).", "s-dftd3, D3 dispersion energies at several volumes (6 atoms): 1 s on 4 vCPUs (AMD EPYC).", "Together these used 3.9 vCPU-minutes."]}}